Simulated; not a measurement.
{"formula": "CaCuCrS3", "space_group": "P2_1/m", "property": "magnetocrystalline anisotropy and orbital moments", "method": {"name": "r²SCAN with spin–orbit coupling, in the projected form, by second variation", "program": "dft", "known_error": "On insulators with first-row d³ or high-spin d⁵ ions in our tests, it missed the measured anisotropy by up to 0.35 meV per magnetic atom. On eight of those in the DFT code, second variation missed by up to 0.13 meV, which was half of that crystal's measured value, and gave the wrong sign for one with a tiny anisotropy. r²SCAN has no unique form for spins that can tilt. On 60 random magnets with small cells, in the DFT code but with older PAW data and coarser k-meshes, the spin–orbit part in its multicollinear form, which we trust less, differed from the projected form's by a median of 21%, and had the other sign for 6. In the projected form, second variation came within 10% of self-consistent runs for 56 of the 58 of those that had both."}, "notes": ["These values belong to the calculated collinear order, which may well not be the real one, and another order would have others.", "The anisotropy is for 0 K, and includes the dipolar energy. We haven't tested the orbital moments against measurements.", "An element's sites are numbered as they come in the structure.", "The remaining notes are on the crystal's structure and ground state.", "r²SCAN can choose the wrong magnetic order, or give one to a crystal that really has none."], "caution": "Some of these results are doubtful; see the notes after them.", "structure": {"cell": {"a": 7.368, "b": 3.668, "c": 8.228, "beta": 104.81}, "sites": [["Ca", "2e", 0.2023, 0.25, 0.2525], ["Cu", "2e", 0.0857, 0.25, 0.5904], ["Cr", "2e", 0.669, 0.25, 0.1559], ["S", "2e", 0.1151, 0.25, 0.8716], ["S", "2e", 0.554, 0.25, 0.8546], ["S", "2e", 0.7478, 0.25, 0.4676]], "relaxed_in": "r²SCAN", "starting_structure": "a calculated one from the Open Quantum Materials Database"}, "values": {"anisotropy_constant_MJ_per_m3": 0.038, "anisotropy_energy_meV_per_magnetic_atom": 0.026, "easy_axis": "b", "hard_axis": "[−0.71 0 1]", "direction_is_clear_of_the_known_error": false, "orbital_moments_μB": {"spins along b": {"Cr": -0.02}, "spins along [1 0 0.69]": {"Cr": -0.018}}}, "ground_state": {"method": "r²SCAN", "program": "dft", "energy_above_hull_meV_per_atom": 61, "magnetic_order": "antiferromagnetic"}, "notes_on_the_results": {"notes": ["In the calculated order, spins are parallel out to 6.31 Å, and opposed in all of the Cr–Cr pairs at 6.34 Å and in all at 6.72 Å. The real crystal's pattern can be another.", "Spin–orbit coupling is added to the collinear state by second variation. In r²SCAN the spin moments within atomic spheres are Cr ±2.75, S2 ±0.07 μB. Without spin–orbit coupling, and on a rough k-mesh, the gap is about 0.7 eV.", "The easiest direction comes out as b. Spins along [1 0 0.69] cost 0.0256 meV per magnetic atom more, and along [−0.71 0 1], the hardest, 0.0731. The barrier between the first two is K = 0.0382 MJ/m³. K is less than semilocal functionals usually miss by in an insulator, so which direction is easier isn't settled.", "In meV per magnetic atom, the energy along [1 0 0.69] less that along b is made of −0.0060 from spin–orbit coupling in second variation and +0.0317 from the dipolar fields between the atoms (without a sample's shape). Half the change in each element's spin–orbit energy is Ca +0.0003, Cu +0.0138, Cr −0.0181, S −0.0024. That splits what two elements cause together equally between them, and would add up to the first part if second order were exact.", "Orbital moments are means over a site's atoms, projected on orthogonalised (Löwdin) atomic orbitals, in second variation, and positive where parallel to the atom's spin.", "The elements' parts nearly cancel, so second variation may be far off a self-consistent result.", "The dipolar part is summed over the spin density of the run without spin–orbit coupling. It leaves out each atom's field on itself, taking an atom to be all the points that lie nearest to it. With touching spheres as the atoms, it would be +0.0304 meV per magnetic atom, in place of +0.0317.", "In its projected form, r²SCAN sees the spin density only along the direction that is being tested, so a tilt of the spins away from that direction has no exchange field.", "The finest k-mesh has 320 points, with a smearing of 0.05 eV. The directions are compared by their free energies at that smearing. The PAW data and the cutoff, of 528 eV, are the defaults of the DFT code.", "The remaining notes are on the crystal's structure and ground state.", "Without a U, the gap in r²SCAN of a compound with moments on an open d shell can be several times too narrow."]}, "run_times": {"this_property": ["r²SCAN single point (24 atoms, 40 k-points, spin-polarised): 60 s on 8 vCPUs (Intel Xeon).", "NumPy and SciPy, dipolar sum over the spin density: 28 s on 8 vCPUs (Intel Xeon).", "r²SCAN single point with force-theorem magnetic anisotropy, continued from the converged state, 2 runs (24 atoms, 40 k-points, spin-polarised): 3.1 min and 9.3 min (320-point k-mesh for the non-self-consistent bands) on 8 vCPUs (Intel Xeon).", "Together these used 1.8 vCPU-hours."]}}